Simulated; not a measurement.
{"formula": "SrAu12", "space_group": "I4/mmm", "property": "electric field gradients and quadrupole couplings", "method": {"name": "r²SCAN", "program": "dft", "known_error": "These runs use's own PAW data, which differ from the ground state's."}, "notes": ["The gradients are for atoms at rest. Vzz is the tensor's principal value of largest size. A coupling is the size of eQVzz/h, for the isotope's tabulated quadrupole moment Q (Stone, IAEA, INDC(NDS)-0833, 2021). A site's number counts its element's sites in the structure's order.", "Spin–orbit coupling is left out, which can move the gradients at and beside Au. In our tests it moved some heavy elements' by next to nothing, and Bi's in Bi₂Se₃ by over half."], "caution": "Some of these results are doubtful; see the notes after them.", "values": {"sites": {"Sr": {"Vzz_1e21_V_per_m2": 0.72, "asymmetry": 0.0, "isotope": "87Sr", "quadrupole_coupling_size_MHz": 5.34, "highest_NQR_line_MHz": 0.89}, "Au1": {"Vzz_1e21_V_per_m2": -17.4, "asymmetry": 0.94, "Vzz_axis": "at 40° to its shortest bond (to Au)", "isotope": "197Au", "quadrupole_coupling_size_MHz": 231, "highest_NQR_line_MHz": 131}, "Au2": {"Vzz_1e21_V_per_m2": -12.3, "asymmetry": 0.72, "Vzz_axis": "at right angles to c", "isotope": "197Au", "quadrupole_coupling_size_MHz": 163, "highest_NQR_line_MHz": 88.3}, "Au3": {"Vzz_1e21_V_per_m2": -22.4, "asymmetry": 0.04, "Vzz_axis": "at right angles to c", "isotope": "197Au", "quadrupole_coupling_size_MHz": 297, "highest_NQR_line_MHz": 148}}}, "structure": {"cell": {"a": 9.432, "c": 5.675}, "sites": [["Sr", "2a", 0, 0, 0], ["Au", "8f", 0.25, 0.25, 0.25], ["Au", "8i", 0.3491, 0, 0], ["Au", "8j", 0.2825, 0.5, 0]], "relaxed_in": "r²SCAN", "starting_structure": "a calculated one from the Alexandria database"}, "ground_state": {"method": "r²SCAN", "program": "dft", "energy_above_hull_meV_per_atom": 12, "magnetic_order": "none"}, "notes_on_the_results": {"notes": ["By Löwdin's projections in the DFT code, Au1's d orbitals hold 9.73 electrons, and dxy + dx²−y² − (dxz + dyz)/2 − dz² is +0.03, with z along the axis of Vzz; Au2's d orbitals hold 9.80 electrons, and dxy + dx²−y² − (dxz + dyz)/2 − dz² is +0.02, with z along the axis of Vzz; Au3's d orbitals hold 9.75 electrons, and dxy + dx²−y² − (dxz + dyz)/2 − dz² is +0.04, with z along the axis of Vzz. These counts move charge from anions to cations, so they compare only between sites with like neighbours, and to about 0.03 electron. A positive imbalance makes Vzz more positive, but uneven p orbitals, which aren't counted, often outweigh it.", "The gradient at Au1, Au2 and Au3 is less sure than the known error says. Those of linear gold(I) were 11 to 38% too small, and those of square-planar gold(III) up to 1.9 mm/s off, most of all where the measured one is near zero.", "At Sr, a coarser mesh of k-points may change the gradient by up to a quarter, or by 0.04 × 10²¹ V/m² where it is small.", "Where the asymmetry is near 1, Vzz's sign and axis say little."]}, "run_times": {"this_property": ["r²SCAN single point with electric field gradients (13 atoms, 768 k-points): 56 s on 4 vCPUs (Intel Xeon).", "r²SCAN single point with electric field gradients on a coarser k-mesh as a check (13 atoms, 360 k-points): 25 s on 4 vCPUs (Intel Xeon).", "r²SCAN single point (13 atoms, 360 k-points): 45 s on 4 vCPUs (AMD EPYC).", "Together these used 8.4 vCPU-minutes."]}}